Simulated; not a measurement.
{"formula": "BaAu12", "space_group": "I4/mmm", "property": "orbital make-up of the electronic states", "method": {"name": "r²SCAN, with Löwdin's projections of the states", "program": "our DFT code", "known_error": "In our tests on 61 crystals, our DFT code and VASP agreed within 0.05 eV on a centre and 1 point on a share nine times in ten, but another choice of orbitals often changes a share by 10 to 60% of itself, and typically moves a centre by 0.1 eV, or by 0.3 for an early metal's d and 0.7 for a metal's p."}, "notes": ["Our DFT code projects the states on free atoms' orbitals, made orthogonal by Löwdin's method, and our own script averages over energy, so counts and shares are approximate.", "A shell's centre is the mean energy of the middle 80% of its filled states, over all its element's atoms, and its marks are the means around their 10% and 90% points. Its count includes its share of the bonds, so a formally empty shell has one too.", "Energies are from the Fermi level, and states are counted down to −12 eV, or −17 for Ba 5p. A shell may have gaps between its marks, so its centre is a mean and needn't be a level. Weight in a distant band can pull a mark far out, and the centre too.", "Densities of states are of both spins, and are converged to about 5%, except beside narrow peaks and in dips. Those at the Fermi level are averaged over about 0.1 eV, so beside a steep edge they take in its tail.", "The empty d shell of Ba is projected on for the shares, and not for the counts.", "The d shell of Ba is wide enough to take in part of the neighbours' states, so its weight at the Fermi level can be too high.", "These states are calculated without spin–orbit coupling, which would split Au 5d and Ba 5p."], "caution": "Some of these results are doubtful; see the notes after them.", "structure": {"cell": {"a": 9.492, "c": 5.7}, "sites": [["Ba", "2a", 0, 0, 0], ["Au", "8f", 0.25, 0.25, 0.25], ["Au", "8i", 0.3516, 0, 0], ["Au", "8j", 0.2784, 0.5, 0]], "relaxed_in": "r²SCAN", "starting_structure": "a calculated one from the Alexandria database"}, "values": {"filled_shells": {"Ba 5p": {"electrons_per_atom": 6.0, "centre_eV": -13.49, "lower_mark_eV": -13.5, "upper_mark_eV": -12.7}, "Au 5d": {"electrons_per_atom": 9.8, "centre_eV": -4.22, "lower_mark_eV": -6.1, "upper_mark_eV": -2.4}}, "states_at_the_fermi_level_per_eV_per_atom": 0.22, "mean_states_per_eV_per_atom_in_ranges_from_the_fermi_level": {"−1.5 to 0 eV": 0.27, "−0.3 to 0 eV": 0.24, "0 to 0.3 eV": 0.24, "0 to 1.5 eV": 0.29}, "shares_at_the_fermi_level_percent": {"Au 5d": 27, "Ba 5d": 11, "the rest": 62}, "states_at_the_fermi_level_per_eV_per_atom_of_its_element": {"Ba 5d": 0.3, "Au 5d": 0.063}}, "ground_state": {"method": "r²SCAN", "program": "our DFT code", "energy_above_hull_meV_per_atom": 15, "magnetic_order": "none"}, "notes_on_the_results": {"notes": ["Within 1.5 eV of the Fermi level the density of states, per eV and atom and averaged over about 0.1 eV, is highest (0.50) at the upper end of that range. Within 1.5 eV of the Fermi level it is lowest (0.22) at the Fermi level.", "The rest of the states lies in shells that aren't named, such as most elements' outer s, or in no orbital, as between the atoms. At the Fermi level it is so large that the named shells are a poor description. Most metals' empty p shells aren't projected on, so their neighbours' counts and shares take in part of that weight."]}, "run_times": {"this_property": ["Our DFT code, r²SCAN single point with density of states, 2 runs (13 atoms, 7×7×7 k-mesh, 14×14×14 k-mesh for the density of states): 33 to 43 s each on 16 vCPUs (AMD EPYC).", "Of these, the runs added for the analysis of the shells (methods run: r²SCAN) used 11 vCPU-minutes.", "Of these, the runs added for the analysis of the Fermi level (methods run: r²SCAN) used 8.8 vCPU-minutes.", "A calculation may also rest on runs that weren't added for it."]}}